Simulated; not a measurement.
{"formula": "C8H24AsInSi2", "space_group": "P-1", "property": "band gap", "method": {"name": "HSE06, without phonons or spin–orbit coupling, but for the values that name the coupling", "program": "dft", "known_error": "In our tests on crystals of molecules or rare-gas atoms, HSE06's gap was 2 to 4.6 eV narrower than our G₀W₀'s and 3.8 narrower than one measured band gap, though 0.3 above one edge of absorption."}, "notes": ["Coordinates of k are in the reciprocal axes of the conventional cell."], "values": {"band_gap_eV": 4.76, "gap_type": "indirect, but nearly direct", "valence_top_at": "zone-boundary point k = (0, 0, 0.5)", "conduction_bottom_at": "Γ", "least_direct_gap_eV": 4.78, "least_direct_gap_at": "Γ", "band_gap_with_spin_orbit_eV": 4.74}, "structure": {"cell": {"a": 9.16, "b": 9.203, "c": 9.591, "alpha": 78.12, "beta": 83.44, "gamma": 66.28}, "sites": [["In", "2i", 0.0507, 0.1658, 0.0694], ["Si", "2i", 0.192, 0.1189, 0.6454], ["Si", "2i", 0.252, 0.6816, 0.2535], ["C", "2i", 0.1214, 0.1545, 0.4607], ["C", "2i", 0.1296, 0.6136, 0.8698], ["C", "2i", 0.2289, 0.4842, 0.2917], ["C", "2i", 0.2566, 0.283, 0.6626], ["C", "2i", 0.3021, 0.122, 0.0773], ["C", "2i", 0.3195, 0.7163, 0.4162], ["C", "2i", 0.364, 0.9201, 0.6852], ["C", "2i", 0.4019, 0.6834, 0.1042], ["As", "2i", 0.0083, 0.8889, 0.1813], ["H", "2i", 0.0235, 0.2721, 0.4357], ["H", "2i", 0.0807, 0.0627, 0.4452], ["H", "2i", 0.1993, 0.6385, 0.7747], ["H", "2i", 0.0687, 0.541, 0.847], ["H", "2i", 0.1479, 0.4783, 0.3835], ["H", "2i", 0.1594, 0.4018, 0.6441], ["H", "2i", 0.1816, 0.4643, 0.2011], ["H", "2i", 0.2184, 0.1538, 0.3823], ["H", "2i", 0.2359, 0.7156, 0.5069], ["H", "2i", 0.2113, 0.5428, 0.9555], ["H", "2i", 0.3003, 0.2652, 0.7687], ["H", "2i", 0.3149, 0.2356, 0.0742], ["H", "2i", 0.3535, 0.0402, 0.1749], ["H", "2i", 0.3322, 0.8318, 0.3967], ["H", "2i", 0.3316, 0.8197, 0.6792], ["H", "2i", 0.3442, 0.3844, 0.3154], ["H", "2i", 0.3531, 0.2847, 0.5845], ["H", "2i", 0.3695, 0.0685, -0.0133], ["H", "2i", 0.3668, 0.667, 0.0054], ["H", "2i", 0.407, 0.9013, 0.7918], ["H", "2i", 0.4199, 0.7962, 0.0831], ["H", "2i", 0.4359, 0.6218, 0.4462], ["H", "2i", 0.4636, 0.9157, 0.6088], ["H", "2i", 0.4831, 0.4146, 0.8669]], "relaxed_in": "r²SCAN+rVV10", "starting_structure": "a calculated one from the Materials Project"}, "ground_state": {"method": "r²SCAN+rVV10", "program": "dft", "energy_above_hull_meV_per_atom": 79, "band_gap_eV": 4.05, "magnetic_order": "none"}, "notes_on_the_results": {"notes": ["The gap with spin–orbit coupling is HSE06's, less the 0.02 eV that the coupling takes from the gap in r²SCAN on this structure."]}, "run_times": {"this_property": ["HSE06 single point with band energies (72 atoms, 8 k-points, bands at 4 k-points): 25 s on 32 vCPUs (Intel Xeon).", "r²SCAN single point, 2 runs (72 atoms): 6 s (18 k-points) and 23 s (60 k-points) on 16 vCPUs.", "r²SCAN single point with band energies, 2 runs (72 atoms, 18 k-points): 14 s (bands at 14 k-points) and 28 s (bands at 69 k-points) on 16 vCPUs (Intel Xeon).", "r²SCAN+SOC single point with band energies (72 atoms, 18 k-points, with a search for the band edges over many further k-points): 22 s on 16 vCPUs (AMD EPYC).", "Together these used 38 vCPU-minutes.", "Of these, the runs added for a study of the band edges with spin–orbit coupling (methods run: r²SCAN, r²SCAN+SOC) used 25 vCPU-minutes.", "A calculation may also rest on runs that weren't added for it."]}}